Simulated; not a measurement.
{"formula": "Sr3Au9Ga2", "space_group": "Immm", "property": "optical response and colour of a metal", "method": {"name": "r²SCAN", "program": "dft", "known_error": "In our tests on 21 metals, its reflectance near 633 nm missed the measured one by 4 percentage points in the median, but by 19 to 28 in copper, TiN and AuAl₂, and in an earlier test by 38 in VN."}, "notes": ["The spectrum is that of independent particles, without local fields or spin–orbit coupling. The free electrons' damping isn't calculated, but taken as 0.1 eV. The transitions between bands are smeared by 0.1 eV, and their lifetimes, which would smooth peaks and dips, are left out.", "A reflectance is a flat surface's at normal incidence, and the colour is that of its mirror reflection in daylight. They and ε are means over polarisations. The film is free-standing and has that mean ε, and the sunlight is AM1.5G. The sphere is far smaller than the wavelength, and a value for a range is a mean over photon energy.", "r²SCAN puts the filled d bands of Au too high, so any transitions from them begin too low, in a true metal by some tenths of an eV.", "The lowest plasmon is taken as the first energy at which ε₁ rises through zero with an ε₂ under 2, or under 5 if that zero is sharp."], "structure": {"cell": {"a": 4.526, "b": 10.36, "c": 13.155}, "sites": [["Sr", "2a", 0, 0, 0], ["Sr", "4i", 0, 0, 0.3082], ["Au", "2d", 0.5, 0, 0.5], ["Au", "8l", 0, 0.2842, 0.1228], ["Au", "8l", 0, 0.3664, 0.3337], ["Ga", "4h", 0, 0.227, 0.5]], "relaxed_in": "r²SCAN", "starting_structure": "a calculated one from the Alexandria database"}, "values": {"unscreened_plasma_energy_of_free_electrons_eV": 4.32, "least_unscreened_plasma_energy_over_polarisations_eV": 3.83, "polarisation_of_plasmon_and_onset": "along a", "lowest_plasmon_eV": null, "interband_onset_eV": null, "reflectance_percent": {"450 nm": 58, "550 nm": 64, "633 nm": 64, "650 nm": 65}, "permittivity_at_633_nm": {"ε1": -9.5, "ε2": 15}, "interband_ε2": {"0.5 eV": 74, "0.75 eV": 56, "1 eV": 45, "1.25 eV": 31, "1.5 eV": 22, "2 eV": 14, "3 eV": 6.4, "5 eV": 5.3}, "plasmonic_quality_−ε1/ε2_at_633_nm": 0.64, "colour_CIELAB": {"L*": 84, "a*": -2, "b*": 5, "C*": 6}, "sunlight_absorbed_by_an_opaque_piece_percent": 33, "daylight_through_a_10_nm_film_percent": 31, "width_of_hyperbolic_range_eV": 0.0, "absorption_of_a_small_sphere_in_water_um2_per_um3": {"400 to 700 nm": 26, "700 to 1350 nm": 4.5}, "mean_interband_ε2_from_800_to_2500_nm": 44}, "ground_state": {"method": "r²SCAN", "program": "dft", "energy_above_hull_meV_per_atom": 53, "magnetic_order": "none"}, "notes_on_the_results": {"notes": ["The free electrons' plasma energy is 4.32 eV (5.1 along a, 3.8 along b and 3.9 along c). The plasmon is given for light polarised along a, where the crystal conducts best. That polarisation's ε₁ first rises through zero at 4.55 eV, but with an ε₂ of 4.5 that is too damped to count as a plasmon. With such a loss a zero counts only if its width is under a fifth of its energy, and this one's width is 3.86 eV. That polarisation has no plasmon up to 23 eV.", "For light polarised along a, the ε₂ of the transitions between bands is already over 1 at 0.3 eV, the lowest energy that is looked at, so no onset is given.", "At 633 nm, depending on the polarisation, it reflects 63% along a, 61% along b and 69% along c, a contrast of 8 points.", "The absorption of a small sphere of it in water has no strong, clear peak between 0.5 and 5 eV, but rises to 72 μm² per μm³ by 5 eV. The sphere's plasmon needs ε₁ near −3.5 and a small ε₂.", "From 4.31 eV to 6.01 eV, ε₁ is negative for one polarisation and positive for another, and that is the widest of several such stretches. But to count as hyperbolic it has to be larger in size than ε₂ in both, and no such range is 0.05 eV wide. Within that stretch it comes nearest at 5.84 eV, where ε is 0.45 + 4.8i along a, −0.78 + 3.5i along b and −1.2 + 3.5i along c."]}, "run_times": {"this_property": ["r²SCAN single point with independent-particle optics (14 atoms, 288 k-points, 144-point k-mesh for the optics, 218 bands, k·p interpolation between the k-points): 41 s on 16 vCPUs (AMD EPYC)."]}}